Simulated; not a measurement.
{"formula": "La3Ga5HfO14", "space_group": "P321", "property": "Bader charges", "method": {"name": "r²SCAN, with Bader's analysis of the density", "program": "our DFT code", "known_error": "In our tests on over 100 crystals, our DFT code's and VASP's mean charges of an element differed by 0.01 e in the median, and by about 0.3 e at most, in perchlorates, where our DFT code's match a calculation with all the electrons."}, "notes": ["Sites are numbered by element in the order of the structure's list, and are given only where an element's atoms differ by 0.05 e or more.", "A Bader charge is not an oxidation state: in a salt it's usually smaller, and in an alloy it also counts how the atoms share the space.", "Our own script averages the atoms' charges, and gives any maximum of the density on a bond between two like atoms of a non-metal or metalloid to those atoms.", "The values leave out spin–orbit coupling.", "The remaining notes are on the crystal's structure and ground state.", "The gap in r²SCAN is typically 20 to 30% too narrow, by our tests."], "structure": {"cell": {"a": 8.297, "c": 5.16}, "sites": [["La", "3e", 0.4264, 0, 0], ["Ga", "2d", "1/3", "2/3", 0.469], ["Ga", "3f", 0.7536, 0, 0.5], ["Hf", "1a", 0, 0, 0], ["O", "2d", "1/3", "2/3", 0.8185], ["O", "6g", 0.0829, 0.2281, 0.7568], ["O", "6g", 0.1469, 0.6879, 0.3034]], "relaxed_in": "r²SCAN", "starting_structure": "a calculated one from the Materials Project"}, "values": {"mean_charges_e": {"La": 2.24, "Ga": 1.92, "Hf": 2.7, "O": -1.36}, "charges_of_unlike_sites_e": {"Ga1": 1.87, "Ga2": 1.95}, "mean_basin_volumes_Å3": {"La": 18.9, "Ga": 8.4, "Hf": 9.9, "O": 14.2}}, "ground_state": {"method": "r²SCAN", "program": "our DFT code", "energy_above_hull_meV_per_atom": 2, "magnetic_order": "none"}, "run_times": {"this_property": ["Our DFT code, r²SCAN single point with Bader charges (23 atoms, 175 k-points): 56 s on 4 vCPUs (AMD EPYC)."]}}